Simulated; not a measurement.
{"formula": "FrEuO2", "space_group": "P6_3/mmc", "property": "band gap", "method": {"name": "HSE06, without phonons or spin–orbit coupling", "program": "dft", "known_error": "We have no test on trivalent europium, whose empty 4f level may set the gap, and in our tests on three chalcogenides of divalent europium, whose gaps start from 4f levels, HSE06 was 1 to 1.5 eV narrower than the measured gap."}, "notes": ["The least direct gap is taken within one spin.", "HSE06 with spin–orbit coupling isn't set up here for magnets.", "Spin–orbit coupling, which is left out, splits a partly filled f shell, and may change this gap markedly.", "The remaining notes are on the crystal's structure and ground state.", "Nearly all the compounds of Fr from which the hull is built are copies of like elements' compounds, so a missing competing phase is likelier than usual.", "r²SCAN puts Eu's filled 4f levels too high, which narrows the gap of a compound of divalent Eu or closes it, and its volume can be 5% too small. It also binds trivalent Eu too weakly, by about 0.6 eV for each Eu atom beyond its usual error, in our test against measurement.", "r²SCAN can choose the wrong magnetic order, or give one to a crystal that really has none."], "caution": "The crystal's structure or ground state is in some doubt; see the notes after the results.", "values": {"band_gap_eV": 3.02, "gap_type": "indirect", "valence_top_at": "Γ", "conduction_bottom_at": "K", "least_direct_gap_eV": 3.3, "least_direct_gap_at": "Γ", "band_gap_with_spin_orbit_eV": null}, "structure": {"cell": {"a": 3.665, "c": 13.828}, "sites": [["Fr", "2c", "1/3", "2/3", 0.25], ["Eu", "2a", 0, 0, 0], ["O", "4f", "1/3", "2/3", 0.5806]], "relaxed_in": "r²SCAN", "starting_structure": "a guess, made by putting other elements into another crystal's structure, with its cell estimated from like compounds, by learned potentials and a fit to DFT's volumes"}, "ground_state": {"method": "r²SCAN", "program": "dft", "energy_above_hull_meV_per_atom": 0, "band_gap_eV": 0.24, "band_gap_with_spin_orbit_eV": 0.16, "magnetic_order": "ferromagnetic", "kind_of_order_is_decided_in_this_method": false}, "notes_on_the_results": {"notes": ["Both edges belong to the majority spin.", "The remaining notes are on the crystal's structure and ground state.", "Its Eu has a moment of about 6 μB, which marks it as trivalent, or nearly so. The real trivalent ion has no moment in its ground state, since its orbital moment, which is left out here, cancels its spin. r²SCAN also puts its one empty majority-spin 4f level at or just above the Fermi level, which closes any real gap or makes it far too narrow.", "The magnetic order is undecided, since the lowest states are too close to rank with confidence."]}, "run_times": {"this_property": ["HSE06 single point with band energies (8 atoms, 72 k-points, bands at 1 k-point, spin-polarised): 37 s on 16 vCPUs (Intel Xeon)."]}}